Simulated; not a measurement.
{"kind": "the pinning of a ferroelectric domain wall by a point defect", "material": "PbTiO₃", "phase": "the tetragonal perovskite (P4mm), whose non-polar parent is cubic", "condition": "a bulk crystal with a and b held at SrTiO₃'s measured lattice constant (doi:10.1007/s002690000103) and c relaxed, as in an epitaxial film", "wall": "180° wall on (100)", "defect": "Ca in place of Pb, neutral", "site": "at (0, 0, 0) of the non-polar parent's cell", "method": "Plane-wave PAW DFT at 0 K, with no applied field and no zero-point energy, in our DFT code, whose builds are named with the runs below. The main method is r²SCAN+rVV10, on whose forces the structures were relaxed. The periodic cell has 180 sites and two walls, and is 35 Å long. Its vectors are held at the clean cell's, midway through a step. The defect repeats every 7.8 Å along the wall, one to 65 Å², and every energy is for that area. One wall was put at 4 places, 3.9 Å apart. At each, the defect began on its own site, wherever the switching had carried that, and its diffusion wasn't searched. Deep in a domain the defect lies 11.7 Å or more from either wall. Each time DFT relaxed it, the learned potential PET-MAD then relaxed 11 shaken copies, and DFT tried the lowest other forms that it found, and those from the wall's other places, if any. A wall's stated distance leaves out any slide or lean of under a fifth of a step. At its lowest place, the host's moves and any empty site count from a clean cell whose wall lies only about there, which can shift them by 0.1 Å or more. A climbing elastic band joins each place to the next. It began on the clean wall's path, and on another too where PET-MAD found a lower one from other orders of the moving rows. The wall was held flat, so that all the rows of atoms in one plane reverse together, and PET-MAD proposed the band's steps. A wall that moves row by row meets lower barriers. The values in r²SCAN, PBEsol, LDA and HSE06 are single points on the main method's structures, which tend to agree better than separate relaxations would. In one test such points' barriers in the LDA and HSE06 changed by 15 mJ/m² with the cell's length, or about a fifth of a typical 180° wall's. Our DFT code's energies are on a shifted 3×3×1 k-mesh, where the relaxations and the images of the bands had 2×2×1, at a cutoff of 540 eV (510 in HSE06). Its search for lower electronic states was on for each of those points, which were closed shells, without spin.", "numerical_checks": "For 55 cases in AlN, GaN and ZnO, a cell of 1.5 or 2 times the area, with longer columns, changed 54 bindings by 0.012 eV on average (7% of their mean size, and 0.15 eV at most, though some under 0.04 eV rose by half or more), and one by 0.22 eV, or 46% (GaN's N vacancy with a charge of +3, which took another form in the wider cell). But the barrier through the defect, less the clean wall's, fell in 46 of the 47 that have one, on average by about 100% of its mean size, and in nine enough to change its sign. For three defects in PbTiO₃, at 2.25 times the area, those two changes were 27% and 87%. For six at HfO₂'s Pbca wall, at twice the area, they were 7% and 104%, and for a charged vacancy the second changed sign. At another of HfO₂'s (010) walls three bindings fell by 8 to 38%, most for a charged vacancy that had held the wall partway through a step. So barriers, and such bindings, hold only for the cell that is named. Other walls of fluorites, and the niobates, hadn't been compared so. In 16 cases VASP's bindings on the same structures differed by 4% on average. Three times as many shaken copies changed none of 15 defects in AlN, HfO₂ and PbTiO₃ by over 1 meV, but shakes can miss a lower form altogether. Only fluorites can have had such starts, and the method says if they did. ", "series": ["The 180° wall on (100), in PbTiO₃, a bulk crystal with a and b held at SrTiO₃'s measured lattice constant (doi:10.1007/s002690000103) and c relaxed, as in an epitaxial film, with a defect at (0, 0, 0) of the non-polar parent's cell, in a supercell of 180 sites, changing the defect"], "lab_check": "No measured barrier or binding energy was found, nor any directly measured wall energy, so those are unchecked. The check on walls' widths was missed. In the main method PbTiO₃'s 90° wall has a width 2ξ of 3.5 Å, against 10 to 15 Å imaged at room temperature (65 to 77% less), and its energy of 70 mJ/m² is 40% above an estimate from those images (both as quoted in arXiv:cond-mat/0109257). Its 180° wall on SrTiO₃'s lattice goes from −90% to +90% in 1.4 cells, against 2 to 3 (arXiv:2209.01912). BaTiO₃'s 90° wall couldn't be compared, since its unstrained tetragonal phase is unstable at 0 K. PbTiO₃'s c/a is 1.086 in the main method and 1.167 in plain r²SCAN, against 1.064 at room temperature (2 and 10% more; doi:10.1107/S2052520616005114). Fe paired with an oxygen vacancy pins walls more than Nb does, as the hardening of PZT suggests (PMC5458888).", "frame": "The wall lies in the xy plane, with the domain A above it and B below, and a step moves it upwards, so that B grows. From the non-polar parent, A's cations are shifted against its anions towards +x, and B's towards −x, and at a 90° wall both towards +z as well. A row is a line of atoms along x.", "meanings": "The binding energy is how far the lowest of the wall's places lies below the defect deep in the domain that it prefers. It's about zero or negative for a defect that repels the wall. The highest climb is the largest rise from any place to a later one as the wall passes, where steps beyond those calculated are taken to have the clean barrier.", "binding_energy_eV": {"r²SCAN+rVV10": -0.002, "r²SCAN": -0.002, "PBEsol": -0.002, "LDA": -0.003, "HSE06": -0.003}, "energy_deep_in_B_less_that_deep_in_A_eV": {"r²SCAN+rVV10": 0.001, "r²SCAN": 0.001, "PBEsol": 0.001, "LDA": 0.002, "HSE06": 0.002}, "clean_wall's_barrier_eV": {"r²SCAN+rVV10": 0.335, "r²SCAN": 0.349, "PBEsol": 0.336, "LDA": 0.379, "HSE06": 0.417}, "barrier_of_the_step_through_the_defect_upwards_and_downwards_eV": {"r²SCAN+rVV10": [0.335, 0.363], "r²SCAN": [0.348, 0.377], "PBEsol": [0.328, 0.379], "LDA": [0.362, 0.417], "HSE06": [0.417, 0.435]}, "highest_climb_to_pass_the_defect_upwards_and_downwards_eV": {"r²SCAN+rVV10": [0.368, 0.368], "r²SCAN": [0.383, 0.382], "PBEsol": [0.383, 0.382], "LDA": [0.427, 0.424], "HSE06": [0.443, 0.442]}, "agreement": "Every method puts the defect's binding energy to the wall within 0.02 of zero. Every method puts the barrier of the step through the defect, as the mean of its two directions, less the clean wall's within 0.02 of zero. The methods agree on the sign of the highest climb to pass the defect, in the harder direction, less the clean wall's barrier, and span 46% of the largest value.", "as_the_wall_passes": {"states": ["defect deep in A", "wall 3.9 Å below the defect", "top of band 1", "wall 0.0 Å below the defect", "top of band 2", "wall 3.9 Å above the defect", "top of band 3", "wall 7.8 Å above the defect", "defect deep in B"], "energies_eV": {"r²SCAN+rVV10": [0.0, 0.005, 0.368, 0.033, 0.368, 0.006, 0.353, 0.002, 0.001], "r²SCAN": [0.0, 0.006, 0.382, 0.034, 0.383, 0.006, 0.367, 0.002, 0.001], "PBEsol": [0.0, 0.003, 0.382, 0.055, 0.383, 0.004, 0.351, 0.002, 0.001], "LDA": [0.0, 0.008, 0.425, 0.065, 0.427, 0.01, 0.398, 0.003, 0.002], "HSE06": [0.0, 0.009, 0.443, 0.027, 0.443, 0.009, 0.439, 0.003, 0.002]}}, "in_r²SCAN+rVV10": {"clean_wall_energy_mJ_per_m2": 177, "single_domain": {"lattice_Å": {"a": 3.905, "c": 4.133}, "tensile_stress_GPa": {"a": 1.4, "c": 0.0}, "change_of_polarisation_as_the_wall_passes_by_Berry_phases_µC_per_cm2": 180.6}, "deep_in_A": {"Ca in place of Pb": {"distances_to_the_nearest_counter_ions_Å": [2.45, 2.45, 2.46, 2.46, 2.64, 2.64], "Bader_charge": 1.63}, "furthest_move_of_a_host_atom": "O, by 0.18 Å"}, "deep_in_B": {"Ca in place of Pb": {"distances_to_the_nearest_counter_ions_Å": [2.45, 2.45, 2.46, 2.46, 2.64, 2.64], "Bader_charge": 1.63}, "furthest_move_of_a_host_atom": "O, by 0.18 Å"}, "at_the_lowest_of_the_wall's_places": {"Ca in place of Pb": {"distances_to_the_nearest_counter_ions_Å": [2.44, 2.46, 2.46, 2.46, 2.63, 2.64], "Bader_charge": 1.63}, "furthest_move_of_a_host_atom": "O, by 0.19 Å"}}, "from_the_last_filled_level_to_the_first_empty_one_on_the_k-mesh_deep_in_A_deep_in_B_and_at_the_lowest_place_eV": {"r²SCAN+rVV10": [2.44, 2.44, 2.44], "HSE06": [3.32, 3.32, 3.32], "with_the_walls_and_no_defect": {"r²SCAN+rVV10": 2.45, "HSE06": 3.34}}, "structure_in_r²SCAN+rVV10": {"about": "The atoms within 3.9 Å of the defect at the lowest of the wall's places, in Å from it.", "atoms": ["Ca 0.000 0.000 0.000", "O -1.498 1.931 -0.002", "O -1.495 -1.948 -0.002", "O -1.516 -0.007 1.934", "O -1.511 -0.007 -1.941", "O 0.564 1.805 1.832", "O 0.566 1.811 -1.834", "O 0.564 -1.823 1.831", "O 0.566 -1.825 -1.833", "Ti -1.789 -1.940 1.935", "Ti -1.788 1.942 -1.934", "Ti -1.788 -1.947 -1.934", "Ti -1.789 1.949 1.933", "O 2.702 1.923 -0.002", "O 2.703 -1.940 -0.002", "O 2.715 -0.007 1.928", "O 2.713 -0.006 -1.935", "Ti 2.328 -1.931 1.927", "Ti 2.328 1.932 -1.927", "Ti 2.327 1.938 1.926", "Ti 2.329 -1.937 -1.928", "Pb 0.111 0.031 3.876", "Pb 0.113 0.000 -3.878"]}, "run_times": ["r²SCAN+rVV10 relaxation of the unit cell in our DFT code, with starts or steps proposed by the learned potential PET-MAD, and its Berry phases, 2 runs (5 atoms): 31 to 37 s each on 8 vCPUs (AMD EPYC).", "r²SCAN+rVV10 relaxations and elastic bands of a clean wall in our DFT code, with starts or steps proposed by the learned potential PET-MAD (45 atoms): 1,074 s on 8 vCPUs (AMD EPYC).", "r²SCAN+rVV10 single points in our DFT code, with a search for lower electronic states (45 atoms): 263 s on 8 vCPUs (AMD EPYC).", "r²SCAN+rVV10 relaxations and elastic bands of the clean wall in the defect's cell, in our DFT code, with starts or steps proposed by the learned potential PET-MAD (180 atoms): 1,959 s on 16 vCPUs (AMD EPYC).", "r²SCAN+rVV10 relaxations of the defect with the wall at one place, in our DFT code, with starts or steps proposed by the learned potential PET-MAD, 6 runs (180 atoms): 271 to 589 s each on 8 vCPUs (AMD EPYC).", "r²SCAN+rVV10 relaxations in our DFT code, where the defect's forms at the wall's places differed, from each other's (180 atoms): 1,163 s on 8 vCPUs (AMD EPYC).", "r²SCAN+rVV10 elastic bands of one step of the wall, in our DFT code, with starts or steps proposed by the learned potential PET-MAD, 3 runs (180 atoms): 1,258 to 1,691 s each on 8 vCPUs (AMD EPYC).", "r²SCAN+rVV10 single points in our DFT code, with a search for lower electronic states, 2 runs (180 atoms): 2,057 to 5,101 s each on 16 vCPUs (AMD EPYC, Intel Xeon 6975P-C).", "r²SCAN single points in our DFT code, with a search for lower electronic states, 2 runs (180 atoms): 1,977 to 2,832 s each on 16 vCPUs (AMD EPYC, Intel Xeon 6975P-C).", "PBEsol single points in our DFT code, with a search for lower electronic states, 2 runs (180 atoms): 1,185 to 1,201 s each on 16 vCPUs (Intel Xeon, Intel Xeon 6975P-C).", "LDA single points in our DFT code, with a search for lower electronic states, 2 runs (180 atoms): 327 to 1,023 s each on 16 vCPUs (AMD EPYC, Intel Xeon 6975P-C).", "HSE06 single points in our DFT code, with a search for lower electronic states, 2 runs (180 atoms): 246 to 419 s each on one H100."]}